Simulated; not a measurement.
{"formula": "Rb4AuBrCl2", "space_group": "I4/mmm", "property": "electric field gradients and quadrupole couplings", "method": {"name": "r²SCAN+rVV10", "program": "dft", "known_error": "These runs use's own PAW data, which differ from the ground state's."}, "notes": ["The gradients are for atoms at rest. Vzz is the tensor's principal value of largest size. A coupling is the size of eQVzz/h, for the isotope's tabulated quadrupole moment Q (Stone, IAEA, INDC(NDS)-0833, 2021). A site's number counts its element's sites in the structure's order.", "Spin–orbit coupling is left out, which can move the gradients at and beside Au. In our tests it moved some heavy elements' by next to nothing, and Bi's in Bi₂Se₃ by over half.", "The remaining notes are on the crystal's structure and ground state.", "In our tests on compounds of Rh, Ir, Pd, Pt or Au with oxygen or a halogen, the gap in r²SCAN+rVV10 was typically 30 to 50% narrower than HSE06's, which may itself be too wide.", "With spin–orbit coupling a gap in r²SCAN+rVV10 is usually too narrow, so it needn't be nearer the real one than the gap without."], "values": {"sites": {"Rb1": {"Vzz_1e21_V_per_m2": 1.5, "asymmetry": 0.72, "isotope": "87Rb", "quadrupole_coupling_size_MHz": 4.84, "highest_NQR_line_MHz": 2.62}, "Rb2": {"Vzz_1e21_V_per_m2": 0.23, "asymmetry": 0.0, "isotope": "87Rb", "quadrupole_coupling_size_MHz": 0.732, "highest_NQR_line_MHz": 0.366}, "Au": {"Vzz_1e21_V_per_m2": 0.0}, "Br": {"Vzz_1e21_V_per_m2": -0.14, "asymmetry": 0.0, "isotope": "79Br", "quadrupole_coupling_size_MHz": 1.04, "highest_NQR_line_MHz": 0.521}, "Cl": {"Vzz_1e21_V_per_m2": 0.055, "asymmetry": 0.0, "isotope": "35Cl", "quadrupole_coupling_size_MHz": 0.108, "highest_NQR_line_MHz": 0.054}}}, "structure": {"cell": {"a": 6.704, "c": 13.417}, "sites": [["Rb", "4c", 0, 0.5, 0], ["Rb", "4e", 0, 0, 0.2506], ["Au", "2a", 0, 0, 0], ["Br", "2b", 0, 0, 0.5], ["Cl", "4d", 0, 0.5, 0.25]], "relaxed_in": "r²SCAN+rVV10", "starting_structure": "a calculated one from the Alexandria database"}, "ground_state": {"method": "r²SCAN+rVV10", "program": "dft", "energy_above_hull_meV_per_atom": 45, "magnetic_order": "none"}, "notes_on_the_results": {"notes": ["At Au, Vzz is under 0.005 in size, and is counted as zero."]}, "run_times": {"this_property": ["r²SCAN+rVV10 single point with electric field gradients (8 atoms, 147 k-points): 23 s on 4 vCPUs (Intel Xeon)."]}}